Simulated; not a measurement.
{"formula": "Mg3CdSe4", "space_group": "P-43m", "property": "orbital make-up of the electronic states", "method": {"name": "r²SCAN+rVV10, with Löwdin's projections of the states", "program": "our DFT code", "known_error": "In our tests on 61 crystals, our DFT code and VASP agreed within 0.05 eV on a centre and 1 point on a share nine times in ten, but another choice of orbitals often changes a share by 10 to 60% of itself, and typically moves a centre by 0.1 eV, or by 0.3 for an early metal's d and 0.7 for a metal's p."}, "notes": ["Our DFT code projects the states on free atoms' orbitals, made orthogonal by Löwdin's method, and our own script averages over energy, so counts and shares are approximate.", "A shell's centre is the mean energy of the middle 80% of its filled states, over all its element's atoms, and its marks are the means around their 10% and 90% points. Its count includes its share of the bonds, so a formally empty shell has one too.", "In our tests against measurement (in arXiv:1505.05245 and arXiv:2007.11150), r²SCAN put the d states of Zn and Cd 1.6 to 3.2 eV too high.", "Energies are from the valence-band top, and states are counted down to −17 eV. A shell may have gaps between its marks, so its centre is a mean and needn't be a level. Weight in a distant band can pull a mark far out, and the centre too.", "The shares of the highest filled and the lowest empty state are means over any states that are degenerate with them. Those within 0.3 eV can differ, since a flatter band nearby can outweigh that state.", "These states are calculated without spin–orbit coupling, which would split Se 4p.", "The remaining notes are on the crystal's structure and ground state.", "The gap in r²SCAN+rVV10 is typically 20 to 30% too narrow, by our tests."], "caution": "Some of these results are doubtful; see the notes after them.", "values": {"filled_shells": {"Cd 4d": {"electrons_per_atom": 10.0, "centre_eV": -7.3, "lower_mark_eV": -7.3, "upper_mark_eV": -7.2}, "Se 4p": {"electrons_per_atom": 5.4, "centre_eV": -1.49, "lower_mark_eV": -3.1, "upper_mark_eV": -0.4}}, "shares_within_0.3_eV_of_the_valence_band_top_percent": {"Se 4p": 95, "Cd 4d": 2, "the rest": 3}, "shares_within_0.3_eV_of_the_conduction_band_bottom_percent": {"Se 4p": 9, "the rest": 91}, "shares_of_the_highest_filled_state_percent": {"Se 4p": 96, "Cd 4d": 2, "the rest": 2}, "shares_of_the_lowest_empty_state_percent": {"Se 4p": 4, "the rest": 96}}, "structure": {"cell": {"a": 5.97}, "sites": [["Mg", "3c", 0, 0.5, 0.5], ["Cd", "1a", 0, 0, 0], ["Se", "4e", 0.2557, 0.2557, 0.2557]], "relaxed_in": "r²SCAN+rVV10", "starting_structure": "a calculated one, made by putting other elements into a structure from the Materials Project or the Crystallography Open Database and relaxing it with the learned potential PET-OMat"}, "ground_state": {"method": "r²SCAN+rVV10", "program": "our DFT code", "energy_above_hull_meV_per_atom": 19, "magnetic_order": "none"}, "notes_on_the_results": {"notes": ["The rest of the states lies in shells that aren't named, such as most elements' outer s, or in no orbital, as between the atoms. At the conduction-band bottom it is so large that the named shells are a poor description. Most metals' empty p shells aren't projected on, so their neighbours' counts and shares take in part of that weight."]}, "run_times": {"this_property": ["Our DFT code, r²SCAN+rVV10 single point with density of states (8 atoms, 5×5×5 k-mesh, 10×10×10 k-mesh for the density of states): 14 s on 16 vCPUs (AMD EPYC)."]}}